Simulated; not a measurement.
{"title": "Bi dissolved in Ta₂N", "series": ["Bi in conducting nitrides, on a metal's site", "Bi in conducting nitrides, on a non-metal's site", "Guests in Ta₂N, on the N site", "Guests in Ta₂N, on the Ta site"], "method": "Plane-wave PAW DFT in our DFT code, in a neutral periodic cell of the ideal crystal, of fixed size, at 0 K, with no zero-point energy or spin–orbit coupling. The learned potential PET-OMat-S 1.0 proposed starting structures, and gives none of the values. r²SCAN relaxed them with quicker settings: a 2×2×2 k-mesh, a smearing of 0.2 eV, coarser grids, larger cores for a host's late metals, and plane waves that fade out around 390 eV. r²SCAN's energies are single points at those structures, on a 6×6×6 mesh (interpolated from a coarser one) with that cutoff at 510 eV and a search for lower electronic and magnetic states, and are extrapolated from a smearing of 0.1 eV to none. PBEsol, RPBE and optB86b-vdW gave single points on the coarse mesh, with spin only where r²SCAN has moments and with those structures stretched to each one's own lattice, and take r²SCAN's correction for the mesh. Tantalum has 13 valence electrons.", "definitions": "A solution energy is that of putting one guest atom in the crystal, and is positive where that costs energy. The guest comes from rhombohedral Bi. A removed host atom goes to a reservoir at either of two limits. Each is where the host meets that pure element (body-centred cubic Ta; N₂ gas) or, if that comes first, where the other element's vacancies cost nothing. Each method has its own limits, which are named as in r²SCAN. These are outer bounds, which ignore antisites, the host's other compounds and any that the guest would form. A relaxation volume is by how much the defect would swell the crystal at a fixed shape (which the bulk modulus also assumes), from the cell's pressure. The strain energy is roughly what that swelling would take off the solution energy, and hasn't been taken off. A route's highest saddle includes the making of any vacancy, and so is its activation energy in equilibrium, along its easiest direction. Routes and sites that aren't listed aren't compared, and may be lower.", "known_errors": "These solution energies haven't been checked against measurements. In compounds, activation energies were on average 51% off the measured ones, and 9 of 10 were too high. That misses our mark for the values. In tests, a final mesh 1.6 times as dense moved 9 solution energies by 0.03 eV on average (0.9% of their size, and 0.06 eV at most). Cells of twice the size moved 15 solution energies by 0.05 eV on average (1.4% of their size, and 0.19 eV at most). VASP in our DFT code's place moved 9 solution energies by 0.01 eV on average (0.3% of their size, and 0.03 eV at most).", "doubts": ["Some of these results are doubtful; see the notes after them."], "host": {"name": "Ta₂N", "structure": "ε-Fe₂N type, a hexagonal metal with half its octahedral holes filled", "space_group": "P-31m (162)", "r²SCAN lattice constants, Å": [5.29, 5.29, 4.931], "r²SCAN bulk modulus, GPa": 298, "supercell": "108 sites, at least 11.67 Å from their images", "formation energy, eV per atom": {"r²SCAN": -1.03, "PBEsol": -1.06, "RPBE": -0.78, "optB86b-vdW": -1.03}, "r²SCAN mean Bader charges, e": {"Ta": 0.93, "N": -1.86}, "r²SCAN chemical potentials, in eV from the pure elements'": {"Ta-rich": {"Ta": 0.0, "N": -3.09}, "N-rich": {"Ta": -1.54, "N": 0.0}}}, "sites": {"on the Ta site": {"solution energy, eV": {"against pure Ta": {"r²SCAN": 5.67, "PBEsol": 5.33, "RPBE": 5.28, "optB86b-vdW": 5.32}, "Ta-rich": {"r²SCAN": 5.67, "PBEsol": 5.33, "RPBE": 5.28, "optB86b-vdW": 5.32}, "N-rich": {"r²SCAN": 4.13, "PBEsol": 3.74, "RPBE": 4.1, "optB86b-vdW": 3.78}}, "agreement": "r²SCAN, PBEsol, RPBE and optB86b-vdW put its value against pure Ta from 5.28 to 5.67 eV, a spread of 7% of r²SCAN's value.", "in r²SCAN": {"guest's nearest atoms' distances, Å": {"N": [2.38, 2.48, 2.48], "Ta": [2.91, 2.95, 2.95, 3.02, 3.02]}, "guest's Bader charge, e": 0.01, "guest's Bader volume, Å³": 20.2, "guest's moment, μB": 0.0, "relaxation volume, Å³": 9.1, "those distances in the perfect crystal, Å": {"N": [2.14, 2.16, 2.16]}, "guest's distance from the site, Å": 0.18, "largest move of a host atom, Å": 0.27, "strain energy of the fixed cell, eV": 0.05, "atoms around the guest (x y z from it, Å)": "N 2.04 0.00 1.22; N -0.89 1.71 -1.55; N -0.89 -1.71 -1.55; Ta -1.73 0.00 2.34; Ta 1.01 1.53 2.32; Ta 1.01 -1.53 2.32; Ta -2.58 1.56 -0.20; Ta -2.58 -1.56 -0.20; Ta 0.05 3.11 -0.20; Ta 0.05 -3.11 -0.20; Ta 2.73 -1.53 -0.12; Ta 2.73 1.53 -0.11; Ta -1.72 0.00 -2.63; Ta 0.90 1.56 -2.69; Ta 0.90 -1.56 -2.69"}}, "on the N site": {"solution energy, eV": {"against pure N": {"r²SCAN": 12.25, "PBEsol": 12.2, "RPBE": 11.31, "optB86b-vdW": 12.02}, "Ta-rich": {"r²SCAN": 9.17, "PBEsol": 9.03, "RPBE": 8.96, "optB86b-vdW": 8.93}, "N-rich": {"r²SCAN": 12.25, "PBEsol": 12.2, "RPBE": 11.31, "optB86b-vdW": 12.02}}, "agreement": "r²SCAN, PBEsol, RPBE and optB86b-vdW put its value against pure N from 11.31 to 12.25 eV, a spread of 8% of r²SCAN's value.", "in r²SCAN": {"guest's nearest atoms' distances, Å": {"Ta": [2.55, 2.55, 2.57, 2.57, 2.7, 2.7, 3.28, 3.28], "N": [2.98, 2.99]}, "guest's Bader charge, e": -1.01, "guest's Bader volume, Å³": 22.0, "guest's moment, μB": 0.0, "relaxation volume, Å³": 28.2, "those distances in the perfect crystal, Å": {"Ta": [2.16, 2.16, 2.16, 2.16, 2.16, 2.16]}, "guest's distance from the site, Å": 0.54, "largest move of a host atom, Å": 0.79, "strain energy of the fixed cell, eV": 0.52, "atoms around the guest (x y z from it, Å)": "Ta 1.50 -1.22 1.66; Ta -1.51 -1.21 -1.67; Ta 2.10 0.47 -1.41; Ta -2.11 0.48 1.40; Ta 0.87 2.19 1.33; Ta -0.88 2.18 -1.33; N 2.81 -1.02 -0.04; N -2.81 -1.02 0.04; Ta 1.72 -2.50 -1.25; Ta -1.73 -2.50 1.24", "each Wyckoff site's energy over the lowest, with the quicker settings, eV": [["1a", 1.3], ["2d", 0.0]]}}}, "compared": {"Ta-rich": {"lowest of these sites": {"r²SCAN": "Ta site", "PBEsol": "Ta site", "RPBE": "Ta site", "optB86b-vdW": "Ta site"}, "each route's highest saddle over the guest on its lowest site, eV": {"by Ta vacancies": {"r²SCAN": 5.32, "PBEsol": 5.61, "RPBE": 4.87, "optB86b-vdW": 5.39}}}, "N-rich": {"lowest of these sites": {"r²SCAN": "Ta site", "PBEsol": "Ta site", "RPBE": "Ta site", "optB86b-vdW": "Ta site"}, "each route's highest saddle over the guest on its lowest site, or in a pair with a vacancy where that lies lower, eV": {"by Ta vacancies": {"r²SCAN": 4.56, "PBEsol": 4.45, "RPBE": 4.19, "optB86b-vdW": 4.35}}, "such a pair's depth under the lowest site, with its vacancy paid for and with no clusters, eV": {"on Ta sites": {"r²SCAN": 0.78, "PBEsol": 0.42, "RPBE": 0.49, "optB86b-vdW": 0.51}}}}, "notes_on_the_results": {"doubts": ["The route by Ta vacancies has doubts, which its own record lists."]}, "run_times": ["r²SCAN relaxation of the perfect supercell, in our DFT code (108 atoms): 62 s on 16 vCPUs (AMD EPYC).", "r²SCAN single points at the full cutoff, on the fine mesh with a search for lower electronic states, and on the coarse mesh, in our DFT code (108 atoms): 356 s on 32 vCPUs (AMD EPYC).", "single points in PBEsol, RPBE, optB86b-vdW, in our DFT code (108 atoms): 112 s on 8 vCPUs (AMD EPYC).", "relaxations of a reference crystal or molecule in each functional, in our DFT code, 8 runs (1 to 9 atoms): 5 to 62 s each on 8 vCPUs (AMD EPYC).", "a search for single sites' forms with the learned potential PET-OMat-S 1.0, which only proposes structures, 2 runs (108 atoms): 47 to 114 s each on 4 vCPUs (Intel Xeon).", "r²SCAN relaxations of one site, in our DFT code, 2 runs (108 atoms): 118 to 239 s each on 8 vCPUs (Intel Xeon 6975P-C).", "r²SCAN single points at the full cutoff, on the fine mesh with a search for lower electronic states, and on the coarse mesh, in our DFT code, 2 runs (108 atoms): 34 to 41 s each on one H100.", "single points in PBEsol, RPBE, optB86b-vdW, in our DFT code, 2 runs (108 atoms): 10 to 12 s each on one H100."]}